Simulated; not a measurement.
{"series": "Reduction of Te(VI) with n × fluoride, at a net charge of −2, to Te(IV), with a proton for each electron", "what_changes": "the number of ligands, n", "about": "These values are gathered from the members' own records, and the series may have further members that aren't given here. A pair of members is compared in the methods that have both. The methods disagree on it if two put it in opposite orders, each by more than any stated margin, and it's otherwise too close to tell if one is within that margin. Signs are counted likewise. A percentage is null where the mean size is within the margin. Agreement between methods doesn't show that they're right.", "quantities": [{"quantity": "standard potential against the hydrogen electrode, in V, with 12 outer waters", "methods_and_checks": ["Single points in def2-TZVPD and SMD water, with any CCSD(T) in a local approximation (DLPNO) and near its basis limit, on B3LYP-D4's structures and vibrations of the lowest forms that a learned potential proposed, at 25 °C. Any CCSD(T) has ωB97M-V's outer waters. All methods share their arrangements, which scatter by about 6 kJ/mol a solute, so small differences between members may be chance. Against 76 potentials that were measured, or follow from measured constants, ωB97M-V's values with 12 outer waters were 0.20 V off on average (34% of their mean size), with a mean error of +0.12. The other methods' average misses were: PBE0-D3(BJ) 0.19, r²SCAN-D4 0.31, CCSD(T) 0.08 (on 12). Between like-charged cases that differ only in the ion or the ligand, the 104 changes were off by 35% of their measured mean size, and 96% of the 83 of 0.2 V or more had the right sign. Within one oxidation state, the 46 changes were off by 14% of their measured mean size, and 100% of the 35 of 0.2 V or more had the right sign. The check of ωB97M-V, whose marks were 0.3 V, 50% and 85%, was passed."], "members": [{"member": "n = 1", "note": "[TeO₂F(OH)₃]²⁻ + 2 H⁺ + 2 e⁻ ⇌ [TeO₂F(OH)]²⁻ + 2 H₂O.", "ωB97M-V": 1.02, "PBE0-D3(BJ)": 1.06, "r²SCAN-D4": 0.91, "CCSD(T)": 1.03}, {"member": "n = 2", "note": "[TeO₂F₂(OH)₂]²⁻ + 2 H⁺ + 2 e⁻ ⇌ [TeO₂F₂]²⁻ + 2 H₂O.", "ωB97M-V": 1.07, "PBE0-D3(BJ)": 1.13, "r²SCAN-D4": 0.97, "CCSD(T)": 1.08}, {"member": "n = 3", "note": "[TeO₂F₃(OH)]²⁻ + 2 H⁺ + 2 e⁻ ⇌ [TeOF₃(OH)]²⁻ + H₂O.", "ωB97M-V": 1.11, "PBE0-D3(BJ)": 1.13, "r²SCAN-D4": 1.01, "CCSD(T)": 1.03}, {"member": "n = 4", "note": "[TeO₂F₄]²⁻ + 2 H⁺ + 2 e⁻ ⇌ [TeOF₄]²⁻ + H₂O.", "ωB97M-V": 1.18, "PBE0-D3(BJ)": 1.2, "r²SCAN-D4": 1.08, "CCSD(T)": 1.1}, {"member": "n = 5", "note": "[TeOF₅(OH)]²⁻ + 2 H⁺ + 2 e⁻ ⇌ [TeF₅(OH)]²⁻ + H₂O.", "ωB97M-V": 1.37, "PBE0-D3(BJ)": 1.45, "r²SCAN-D4": 1.25, "CCSD(T)": 1.29}], "agreement": {"margin": 0.05, "all methods": {"on_each_member's_sign": {"agree": 5, "disagree": 0}, "on_each_pair's_order": {"agree": 6, "disagree": 0, "too_close_to_tell": 4}}, "PBE0-D3(BJ) against ωB97M-V": {"on_each_member's_sign": {"agree": 5, "disagree": 0}, "on_each_pair's_order": {"agree": 8, "disagree": 0, "too_close_to_tell": 2}, "mean_difference": 0.044, "mean_absolute_difference_as_percent_of_the_mean_size": 3.8, "mean_absolute_difference_in_changes_between_members_as_percent_of_their_mean_size": 19.8}, "r²SCAN-D4 against ωB97M-V": {"on_each_member's_sign": {"agree": 5, "disagree": 0}, "on_each_pair's_order": {"agree": 8, "disagree": 0, "too_close_to_tell": 2}, "mean_difference": -0.106, "mean_absolute_difference_as_percent_of_the_mean_size": 9.2, "mean_absolute_difference_in_changes_between_members_as_percent_of_their_mean_size": 6.2}, "CCSD(T) against ωB97M-V": {"on_each_member's_sign": {"agree": 5, "disagree": 0}, "on_each_pair's_order": {"agree": 6, "disagree": 0, "too_close_to_tell": 4}, "mean_difference": -0.044, "mean_absolute_difference_as_percent_of_the_mean_size": 4.5, "mean_absolute_difference_in_changes_between_members_as_percent_of_their_mean_size": 33.3}}}, {"quantity": "standard potential against the hydrogen electrode, in V, with no outer waters", "methods_and_checks": ["Single points in def2-TZVPD and SMD water, with any CCSD(T) in a local approximation (DLPNO) and near its basis limit, on B3LYP-D4's structures and vibrations of the lowest forms that a learned potential proposed, at 25 °C. Each species' form was chosen by ωB97M-V, allowing for outer waters, and so needn't be its lowest without them, or in another method. Against 76 potentials that were measured, or follow from measured constants, ωB97M-V's values with no outer waters were 0.47 V off on average (83% of their mean size), with a mean error of +0.43. The other methods' average misses were: PBE0-D3(BJ) 0.36, r²SCAN-D4 0.27, LC-ωPBE-D3(BJ) 0.44, CCSD(T) 0.29 (on 12). Between like-charged cases that differ only in the ion or the ligand, the 104 changes were off by 29% of their measured mean size, and 99% of the 83 of 0.2 V or more had the right sign. Within one oxidation state, the 46 changes were off by 18% of their measured mean size, and 100% of the 35 of 0.2 V or more had the right sign. The check of ωB97M-V, whose marks were 0.3 V, 50% and 85%, was missed."], "members": [{"member": "n = 1", "note": "[TeO₂F(OH)₃]²⁻ + 2 H⁺ + 2 e⁻ ⇌ [TeO₂F(OH)]²⁻ + 2 H₂O.", "ωB97M-V": 0.99, "PBE0-D3(BJ)": 1.0, "r²SCAN-D4": 0.84, "LC-ωPBE-D3(BJ)": 0.96, "CCSD(T)": 1.0}, {"member": "n = 2", "note": "[TeO₂F₂(OH)₂]²⁻ + 2 H⁺ + 2 e⁻ ⇌ [TeO₂F₂]²⁻ + 2 H₂O.", "ωB97M-V": 1.07, "PBE0-D3(BJ)": 1.08, "r²SCAN-D4": 0.92, "LC-ωPBE-D3(BJ)": 1.05, "CCSD(T)": 1.08}, {"member": "n = 3", "note": "[TeO₂F₃(OH)]²⁻ + 2 H⁺ + 2 e⁻ ⇌ [TeOF₃(OH)]²⁻ + H₂O.", "ωB97M-V": 1.03, "PBE0-D3(BJ)": 1.04, "r²SCAN-D4": 0.89, "LC-ωPBE-D3(BJ)": 0.99, "CCSD(T)": 0.95}, {"member": "n = 4", "note": "[TeO₂F₄]²⁻ + 2 H⁺ + 2 e⁻ ⇌ [TeOF₄]²⁻ + H₂O.", "ωB97M-V": 1.13, "PBE0-D3(BJ)": 1.14, "r²SCAN-D4": 0.99, "LC-ωPBE-D3(BJ)": 1.09, "CCSD(T)": 1.05}, {"member": "n = 5", "note": "[TeOF₅(OH)]²⁻ + 2 H⁺ + 2 e⁻ ⇌ [TeF₅(OH)]²⁻ + H₂O.", "ωB97M-V": 1.26, "PBE0-D3(BJ)": 1.32, "r²SCAN-D4": 1.14, "LC-ωPBE-D3(BJ)": 1.23, "CCSD(T)": 1.19}], "agreement": {"margin": 0.05, "all methods": {"on_each_member's_sign": {"agree": 5, "disagree": 0}, "on_each_pair's_order": {"agree": 6, "disagree": 0, "too_close_to_tell": 4}}, "PBE0-D3(BJ) against ωB97M-V": {"on_each_member's_sign": {"agree": 5, "disagree": 0}, "on_each_pair's_order": {"agree": 8, "disagree": 0, "too_close_to_tell": 2}, "mean_difference": 0.02, "mean_absolute_difference_as_percent_of_the_mean_size": 1.8, "mean_absolute_difference_in_changes_between_members_as_percent_of_their_mean_size": 15.6}, "r²SCAN-D4 against ωB97M-V": {"on_each_member's_sign": {"agree": 5, "disagree": 0}, "on_each_pair's_order": {"agree": 8, "disagree": 0, "too_close_to_tell": 2}, "mean_difference": -0.14, "mean_absolute_difference_as_percent_of_the_mean_size": 12.8, "mean_absolute_difference_in_changes_between_members_as_percent_of_their_mean_size": 10.9}, "LC-ωPBE-D3(BJ) against ωB97M-V": {"on_each_member's_sign": {"agree": 5, "disagree": 0}, "on_each_pair's_order": {"agree": 7, "disagree": 0, "too_close_to_tell": 3}, "mean_difference": -0.032, "mean_absolute_difference_as_percent_of_the_mean_size": 2.9, "mean_absolute_difference_in_changes_between_members_as_percent_of_their_mean_size": 7.8}, "CCSD(T) against ωB97M-V": {"on_each_member's_sign": {"agree": 5, "disagree": 0}, "on_each_pair's_order": {"agree": 6, "disagree": 0, "too_close_to_tell": 4}, "mean_difference": -0.042, "mean_absolute_difference_as_percent_of_the_mean_size": 4.6, "mean_absolute_difference_in_changes_between_members_as_percent_of_their_mean_size": 42.2}}}]}